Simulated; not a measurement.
{"material": "amorphous Ti₀.₆Al₀.₄O₁.₈ on GaN", "family": "amorphous insulators on GaN and silicon carbide", "design": {"channel": "GaN", "host": "Ti", "guest": "Al", "share": 0.4, "nitrogen": 0}, "what": "band alignment of amorphous Ti₀.₆Al₀.₄O₁.₈ on GaN(0001)", "method": "The line-up is the mean of 10 stacks in r²SCAN, and the insulator's edges are the median of 6 vibrating cells in dielectric-dependent PBE0. All were quenched with the learned potential PET-MAD. The channel's edges are HSE06's, with spin–orbit coupling. The code is our DFT code, but for the channel's lattice and spin–orbit shift and the permittivity, which are VASP's. The interfaces are abrupt, with no interlayer. A stack has a gap if r²SCAN gives it over 0.3 eV at its one k-point. The others are averaged in, and the barriers are unsound if they are the majority. The optical permittivity is from r²SCAN in VASP.", "check_against_measurements": {"summary": "Barriers for holes were compared with 18 photoemission values from three groups, mostly of simple oxides on GaN. A change of insulator within one group's values was 0.63 eV off, against 1.03 eV for predicting no change, but among the metal oxides alone it was hardly better than predicting no change. Barriers for electrons failed the same check (1.6 eV off, no better than no change), and oxynitrides, the interface's own dipole and the other properties are unchecked.", "properties": {"barrier for holes": {"bar": "missed, with an error in a change of 0.63 eV, where 0.5 was allowed and predicting no change gives 1.03", "least_change_taken_as_resolved": "0.65 eV"}}, "failed": {"barrier for electrons": "an error in a change of 1.63 eV, against a bar of 0.50 and 1.60 for predicting no change"}}, "known_limit": "Against 12 measured cases on GaN and SiC, ten of this method's conduction edges were within about 0.8 eV, as often high as low. MgO's was about 3 eV too low, and that of an oxide of Al and Ti 1.5 eV too high. So a change in the barrier for electrons between insulators was no better than predicting none.", "caveats": ["By our own rule, a cell is partly crystallised if its cations' strongest Bragg peak is over half a perfect crystal's. Glassy ones have 0.15 to 0.4 of it, and some lie between.", "The hybrid's gaps of these glasses can miss those of real films by about 2 eV either way. Silica's is 9.9 eV against a measured 8.9 (Afanas'ev and Stesmans, 2000), and MgO's barriers on GaN are 2.3 eV for holes and 0.1 for electrons, against a measured 1.2 and 2.8 (Supardan and colleagues, 2019)."], "why_null": "On GaN, this method put the conduction edge about 3 eV too low for MgO, and 1.5 eV too high for an oxide of Al and Ti, so it gives no barrier for electrons for insulators like those.", "against_photoemission": "This very pair wasn't compared. In the check's Al₀.₆₄Ti₀.₃₆O₁.₆₈ on GaN, the insulator's conduction edge over the channel's valence edge is 1.55 eV above one group's measured value, and the barrier for holes is 0.66 eV above one group's measured value. This design may miss by another amount.", "percent_of_stacks_with_a_gap": 100.0, "channel_gap_ev": 3.154, "values": {"electron_barrier_ev": null, "hole_barrier_ev": 1.091, "insulator_gap_ev": 5.345, "density_g_cm3": 3.137, "optical_permittivity": 3.793}, "standard_errors_of_sampling": {"electron_barrier_ev": null, "hole_barrier_ev": 0.125, "insulator_gap_ev": 0.164, "density_g_cm3": 0.068, "optical_permittivity": 0.108}, "partly_crystallised_but_counted_with_the_rest": {"stacks": "0 of 10", "cells_of_the_glass": "0 of 6"}, "definitions": "The barrier for holes is the channel's valence edge less the insulator's, and that for electrons is the insulator's conduction edge less the channel's. By our own rule, the glass's valence edge passes over one filled level for every 20 anions, which in oxides usually puts it 0.2 to 0.7 eV under the highest, and with nitrogen can put it further. Its conduction edge passes over up to as many empty levels that are spread over fewer than ten atoms.", "run_times": ["r²SCAN and HSE06 on the channel's crystal in our DFT code (4 atoms): 11 s on 16 vCPUs (Intel Xeon).", "melt, quench and vibrations of the glass with PET-MAD, 6 runs (112 atoms): 2,667 to 2,996 s each on 4 vCPUs (AMD EPYC).", "r²SCAN relaxation of the glass in our DFT code, 6 runs (112 atoms): 187 to 575 s each on 16 vCPUs (AMD EPYC, Intel Xeon).", "levels of the glass in our DFT code, once with HSE06 and twice with dielectric-dependent PBE0, 6 runs (112 atoms): 313 to 1,207 s each on 16 vCPUs (AMD EPYC, Intel Xeon).", "melt and quench of the insulator on the channel with PET-MAD, 10 runs (289 atoms): 1,029 to 2,101 s each on 16 vCPUs (AMD EPYC, Intel Xeon).", "r²SCAN relaxation of the stack in our DFT code, 10 runs (379 atoms): 300 to 1,077 s each on 16 vCPUs (AMD EPYC, Intel Xeon)."]}